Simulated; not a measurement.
{"formula": "RbKRu2S4", "space_group": "C2", "property": "electric field gradients and quadrupole couplings", "method": {"name": "r²SCAN+rVV10", "program": "dft", "known_error": "In our tests on 74 crystals, none a known magnet or with a U, 83 quadrupole couplings lay typically 10% from the measured ones, but small ones can be far off, and in four salts with nearly degenerate d orbitals Fe's Mössbauer splittings were mostly 1.6 to 3 times too large."}, "notes": ["The gradients are for atoms at rest. Vzz is the tensor's principal value of largest size. A coupling is the size of eQVzz/h, for the isotope's tabulated quadrupole moment Q (Stone, IAEA, INDC(NDS)-0833, 2021). A site's number counts its element's sites in the structure's order.", "The gradients are those of the magnetic state, whose order, uneven filling of the orbitals or slight distortion can give a site a gradient or an asymmetry that the structure's symmetry forbids. Where it makes a site's atoms differ, the largest is given. An NQR line leaves out the hyperfine field of that order, which would split it.", "The remaining notes are on the crystal's structure and ground state.", "r²SCAN+rVV10 can choose the wrong magnetic order, or give one to a crystal that really has none."], "caution": "The crystal's structure or ground state is in some doubt; see the notes after the results.", "structure": {"cell": {"a": 7.046, "b": 11.201, "c": 5.419, "beta": 112.95}, "sites": [["Rb", "2a", 0, 0, 0], ["K", "2b", 0, 0.2837, 0.5], ["Ru", "2a", 0, 0.6433, 0], ["Ru", "2b", 0, 0.6435, 0.5], ["S", "4c", 0.1973, 0.5304, 0.3513], ["S", "4c", 0.201, 0.7549, 0.8529]], "relaxed_in": "r²SCAN+rVV10", "starting_structure": "a calculated one from the Open Quantum Materials Database"}, "values": {"sites": {"Rb": {"Vzz_1e21_V_per_m2": -1.76, "asymmetry": 0.53, "isotope": "87Rb", "quadrupole_coupling_size_MHz": 5.67, "highest_NQR_line_MHz": 2.96}, "K": {"Vzz_1e21_V_per_m2": -0.68, "asymmetry": 0.19, "Vzz_axis": "towards a neighbouring S", "isotope": "39K", "quadrupole_coupling_size_MHz": 0.993, "highest_NQR_line_MHz": 0.5}, "Ru1": {"Vzz_1e21_V_per_m2": -13.0, "asymmetry": 0.01, "isotope": "101Ru", "quadrupole_coupling_size_MHz": 144, "highest_NQR_line_MHz": 43.3}, "Ru2": {"Vzz_1e21_V_per_m2": -13.0, "asymmetry": 0.02, "isotope": "101Ru", "quadrupole_coupling_size_MHz": 144, "highest_NQR_line_MHz": 43.3}, "S1": {"Vzz_1e21_V_per_m2": -6.38, "asymmetry": 0.25, "isotope": "33S", "quadrupole_coupling_size_MHz": 10.7, "highest_NQR_line_MHz": 5.41}, "S2": {"Vzz_1e21_V_per_m2": -6.65, "asymmetry": 0.27, "isotope": "33S", "quadrupole_coupling_size_MHz": 11.2, "highest_NQR_line_MHz": 5.64}}}, "ground_state": {"method": "r²SCAN+rVV10", "program": "dft", "energy_above_hull_meV_per_atom": 122, "magnetic_order": "ferrimagnetic"}, "notes_on_the_results": {"notes": ["The remaining notes are on the crystal's structure and ground state.", "Its opposed Ru moments are equal, as in an antiferromagnet, and it counts as ferrimagnetic only because no symmetry relates their sites.", "Calculated moments can open a gap as narrow as this crystal's in one that is really a metal, as r²SCAN's do in TaSe₂, though a real gap may also be wider.", "The ground state leaves out spin–orbit coupling, which is strong on Ru, and can change or remove the moments, and with them the order and any gap."]}, "run_times": {"this_property": ["r²SCAN+rVV10 single point with electric field gradients, 2 runs (8 atoms, spin-polarised): 2.2 min (972 k-points) and 3.3 min (2,304 k-points) on 16 vCPUs (Intel Xeon)."]}}